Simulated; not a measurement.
{"formula": "Ca2Fe2CP2", "space_group": "C2/m", "property": "electric field gradients and quadrupole couplings", "method": {"name": "r²SCAN", "program": "dft", "known_error": "In our tests on 74 crystals, none a known magnet or with a U, 83 quadrupole couplings lay typically 10% from the measured ones, but small ones can be far off, and in four salts with nearly degenerate d orbitals Fe's Mössbauer splittings were mostly 1.6 to 3 times too large."}, "notes": ["The gradients are for atoms at rest. Vzz is the tensor's principal value of largest size. A coupling is the size of eQVzz/h, for the isotope's tabulated quadrupole moment Q (Stone, IAEA, INDC(NDS)-0833, 2021).", "The gradients are those of the magnetic state, whose order, uneven filling of the orbitals or slight distortion can give a site a gradient or an asymmetry that the structure's symmetry forbids. Where it makes a site's atoms differ, the largest is given. An NQR line leaves out the hyperfine field of that order, which would split it.", "The remaining notes are on the crystal's structure and ground state.", "r²SCAN puts the magnetic metals Cr, Fe and Co too low in energy beside many of their compounds, so one that has been made can seem unstable, most of all where that element is among its competing phases.", "r²SCAN can give a metal moments that are too large, or that the real one lacks, and can choose the wrong order."], "caution": "Some of these results are doubtful; see the notes after them.", "values": {"sites": {"Ca": {"Vzz_1e21_V_per_m2": 1.27, "asymmetry": 0.92, "Vzz_axis": "at 82° to its shortest bond (to C)", "isotope": "43Ca", "quadrupole_coupling_size_MHz": 1.25, "highest_NQR_line_MHz": 0.244}, "Fe": {"Vzz_1e21_V_per_m2": -1.73, "asymmetry": 0.7}, "C": {"Vzz_1e21_V_per_m2": -2.93, "asymmetry": 0.19}, "P": {"Vzz_1e21_V_per_m2": 2.95, "asymmetry": 0.29}}}, "structure": {"cell": {"a": 10.726, "b": 3.792, "c": 6.737, "beta": 124.77}, "sites": [["Ca", "4i", 0.4411, 0, 0.6937], ["Fe", "4i", 0.1868, 0, 0.0703], ["C", "2a", 0, 0, 0], ["P", "4i", 0.1884, 0, 0.7387]], "relaxed_in": "r²SCAN", "starting_structure": "a calculated one from the Alexandria database"}, "ground_state": {"method": "r²SCAN", "program": "dft", "energy_above_hull_meV_per_atom": 83, "magnetic_order": "antiferromagnetic"}, "notes_on_the_results": {"notes": ["At Fe, C and P, a coarser mesh of k-points may change the gradient by up to a quarter, or by 0.04 × 10²¹ V/m² where it is small.", "Where the asymmetry is near 1, Vzz's sign and axis say little.", "The remaining notes are on the crystal's structure and ground state.", "In its magnetic order, a distortion shifts atoms by up to 0.01 Å, which is averaged out in the structure that is given."]}, "run_times": {"this_property": ["r²SCAN single point with electric field gradients, 2 runs (28 atoms, spin-polarised): 42 s (120 k-points) and 60 s (240 k-points) on 16 vCPUs (AMD EPYC)."]}}